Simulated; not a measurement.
{"subject": "2H-MoSe₂ with S on 2.08% of the Se sites (6.7×10²⁰ cm⁻³)", "series": ["Dopants on 2.08% of the Se sites of 2H-MoSe₂ (6.7×10²⁰ cm⁻³)", "S on Se in 2H-MoSe₂"], "host": {"name": "2H-MoSe₂", "space_group": "P6_3/mmc", "conventional_vectors_ang": {"a": [3.305, 0.0, 0.0], "b": [-1.653, 2.863, 0.0], "c": [0.0, 0.0, 13.093]}, "about": "Its lattice was relaxed beforehand in our DFT code, with r²SCAN+rVV10. It's the bulk layered crystal, and not a monolayer. Where the cell has several layers, only one holds a dopant.", "conduction_edge_at": "0.54 of the way from Γ to K", "valence_edge_at": "Γ"}, "cell": {"about": "One neutral dopant in a periodic cell with the undoped lattice, so the dopants form an ordered array, all of them substitutional, with no pairs, clusters or compensating defects. It doesn't show whether so much can be dissolved, or how much of it would be active in a real sample. In particular, one neutral dopant can't form a negative DX centre by taking another's electron.", "formula": "Mo24Se47S", "nearest_dopants_apart_ang": 11.4, "vectors_ang": [[9.916, -5.725, 0.0], [0.0, -11.45, 0.0], [0.0, 0.0, -13.093]]}, "structure": {"method": "r²SCAN+rVV10 in VASP 6.6.1 (our patched build), on a k-mesh of 3×3×3, through Γ, with our own optimiser. PBEsol first relaxed 6 starts with no symmetry in a cell of 72 atoms: the dopant on its site, with its neighbours moved out or in, with a bond broken in either of two ways, and shaken. r²SCAN+rVV10 then relaxed the lowest few there, each with the symmetry that it nearly had, and the best once more with no symmetry and a bond stretched. A form with less symmetry is taken only if it's lower by about 0.03 eV. In r²SCAN+rVV10, a dopant whose valence differs from the replaced atom's began with a moment, and unless one is given lost it, or was lower without it. A hybrid's own relaxation, which wasn't run, might trap a carrier that this leaves free.", "site": "Se site, beside 3 Mo", "point_group": "3m", "keeps_the_site's_symmetry": true, "dopant's_move_ang": 0.16, "bonds_ang": ["Mo 2.408", "Mo 2.408", "Mo 2.408"], "the_replaced_atom's_bonds_ang": ["Mo 2.530", "Mo 2.530", "Mo 2.530"], "atoms_near_the_dopant_ang": ["S 0.000 0.000 0.000", "Mo 1.629 -0.940 1.504", "Mo -1.629 -0.940 1.504", "Mo 0.000 1.881 1.504", "Se 0.000 0.000 3.199", "Se 1.644 -2.846 -0.165", "Se 1.643 2.847 -0.165", "Se 3.287 -0.001 -0.165", "Se -3.287 -0.001 -0.165", "Se -1.644 -2.846 -0.165", "Se -1.643 2.847 -0.165", "Se 1.650 -0.952 -3.386", "Se -1.650 -0.952 -3.386", "Se 0.000 1.905 -3.386", "Mo 3.305 1.908 1.494", "Mo -3.305 1.908 1.494", "Mo 0.000 -3.816 1.494"]}, "lattice_strain": {"method": "r²SCAN+rVV10 in VASP 6.6.1 (our patched build): the doped cell's stress, less the undoped cell's and corrected for the plane waves' cutoff and the forces left on its atoms, over the host's stiffness. This is the strain that would free the cell, to first order, averaged over the dopant's orientations. It includes the free carriers' own effect. The bands below are at the undoped lattice, and the gap's further change is the undoped host's under this strain, in r²SCAN+rVV10.", "known_error": "Against measured lattices, for 17 dopants in Si, Ge, diamond, GaAs, GaSb and two oxides, the median error in the strain over the dopants' density was 0.25 Å³, or 9%, with every sign right, which passed our check. In those oxides, Nb's in SrTiO₃ was 1% too large, and Sn's in In₂O₃ 37% too small. It has no layered host.", "mean_linear_strain_percent": -0.08, "by_axis_percent": {"across c": -0.09, "along c": -0.058}, "linear_strain_over_the_dopants'_density_ang3": -1.18, "gap's_further_change_eV": -0.001}, "bands": {"method": "Each method is a self-consistent run in VASP 6.6.1 (our patched build) on the structure above, with a Gaussian smearing of 0.08 eV and no spin–orbit coupling. Our own script unfolds its orbitals by projecting them on the host's Bloch states. A doped cell's band edge is where most of the weight of the host's edge state has gone, so the dopant's own states may lie in the gap beyond it. Where the dopant splits degenerate states, an edge or valley is the mean of those that fold onto one k-point of the cell. Changes are from the same cell with no dopant, and an edge's own shift is against the mean potential at the cores of the host's atoms beyond the dopant's neighbours. A share on an atom is that of the weight within all the atoms' spheres. Carriers count as free where over half of their orbital (or 35%, if that gives a whole number of them) lies on the host's few states nearest the edge, or nearly all on its nearest dozen, and the edge itself holds some. Two filled orbitals that share one such state evenly count as one. The plane waves reach 330 eV, with the PAW files Mo_sv, S_GW and Se_GW. The array folds host states near the conduction edge onto each other, and the dopant's self-consistent potential mixes them. The scattering potential is the root-mean-square matrix element between those that first become nearly level, about 0.01 eV from the edge and 0.63 Å⁻¹ apart, times the cell's volume. Where a second band is nearly level at the same wavevector, the mean includes the element with it too, which may be zero by symmetry. In the Born approximation the rate of scattering between them goes as its square. It isn't a mobility, and says nothing of scattering between other states. It's left out where the dopant mixes them strongly with further levels.", "known_error": "For 11 isovalent dopants in tetrahedral hosts and In₂O₃, HSE06's change of gap, with the lattice free, always had the measured sign, and a median error of 0.02 eV, or 18% (15 to 34% in the meta-GGAs). It missed our check on the differences between one host's dopants. In our tests on F in ZnO and Al in Si, a cutoff of 620 eV with finer grids moved the meta-GGAs' change of gap, Fermi level and mass by at most 1%. For Al in 54 atoms of Si, a finer k-mesh moved HSE06's by 3%, 1% and under 1%. The array's shape matters. For 147 dopants in two shapes of cell, scaled to one concentration, r²SCAN's change of gap differed by a median of 0.012 eV (28% of it), and for one in ten by over 0.04 eV, or more than its own size.", "HSE06, a screened hybrid": {"k_mesh": "2×2×2, shifted off Γ", "spin": "It was run without spin.", "outcome": "It gives no free carriers.", "undoped_gap_eV": 1.388, "gap_change_eV": 0.003, "conduction_edge": {"shift_eV": 0.009, "weight_kept_percent": 99, "on_the_dopant_percent": 0.4}, "valence_edge": {"shift_eV": 0.006, "weight_kept_percent": 100, "on_the_dopant_percent": 0.7}, "gap_between_the_cell's_filled_and_empty_bands_at_the_k_points_run_eV": 1.391, "next_valleys": [{"band": "conduction", "at": "0.25 of the way from K to H", "from_the_edge_when_undoped_eV": 0.17, "change_eV": -0.018}, {"band": "valence", "at": "K", "from_the_edge_when_undoped_eV": 0.272, "change_eV": 0.012}], "conduction_band_at_the_level_that_one_electron_for_each_dopant_would_reach": {"slope_over_the_undoped_band's": 0.99, "with_only_the_seven_nearest_put_down_to_the_array": 0.99, "with_the_array's_own_slowing": 0.98, "weight_kept_percent": 99, "on_the_dopant_percent": 0.5, "on_the_replaced_atom_when_undoped_percent": 0.5}, "scattering_potential_for_electrons_eV_ang3": 2.0}, "r²SCAN, a meta-GGA": {"k_mesh": "5×5×5, through Γ", "spin": "It was run without spin.", "outcome": "It gives no free carriers.", "undoped_gap_eV": 0.998, "gap_change_eV": 0.001, "conduction_edge": {"shift_eV": 0.007, "weight_kept_percent": 99, "on_the_dopant_percent": 0.4}, "valence_edge": {"shift_eV": 0.006, "weight_kept_percent": 100, "on_the_dopant_percent": 0.7}, "gap_between_the_cell's_filled_and_empty_bands_at_the_k_points_run_eV": 0.999, "next_valleys": [{"band": "conduction", "at": "0.25 of the way from K to H", "from_the_edge_when_undoped_eV": 0.179, "change_eV": -0.016}, {"band": "valence", "at": "K", "from_the_edge_when_undoped_eV": 0.323, "change_eV": 0.013}], "conduction_band_at_the_level_that_one_electron_for_each_dopant_would_reach": {"slope_over_the_undoped_band's": 0.99, "with_only_the_seven_nearest_put_down_to_the_array": 0.99, "with_the_array's_own_slowing": 0.98, "weight_kept_percent": 99, "on_the_dopant_percent": 0.5, "on_the_replaced_atom_when_undoped_percent": 0.5}}, "TASK, a meta-GGA made for band gaps": {"k_mesh": "5×5×5, through Γ", "spin": "It was run without spin.", "outcome": "It gives no free carriers.", "undoped_gap_eV": 1.223, "gap_change_eV": 0.001, "conduction_edge": {"shift_eV": 0.008, "weight_kept_percent": 98, "on_the_dopant_percent": 0.3}, "valence_edge": {"shift_eV": 0.006, "weight_kept_percent": 100, "on_the_dopant_percent": 0.7}, "gap_between_the_cell's_filled_and_empty_bands_at_the_k_points_run_eV": 1.211, "next_valleys": [{"band": "conduction", "at": "0.25 of the way from K to H", "from_the_edge_when_undoped_eV": 0.032, "change_eV": -0.02}, {"band": "valence", "at": "K", "from_the_edge_when_undoped_eV": 0.33, "change_eV": 0.013}], "conduction_band_at_the_level_that_one_electron_for_each_dopant_would_reach": {"slope_over_the_undoped_band's": 1.0, "with_only_the_seven_nearest_put_down_to_the_array": 1.0, "with_the_array's_own_slowing": 0.98, "weight_kept_percent": 94, "on_the_dopant_percent": 0.4, "on_the_replaced_atom_when_undoped_percent": 0.5}}, "LAK, a meta-GGA made for gaps and bonding": {"k_mesh": "5×5×5, through Γ", "spin": "It was run without spin.", "outcome": "It gives no free carriers.", "undoped_gap_eV": 1.062, "gap_change_eV": 0.0, "conduction_edge": {"shift_eV": 0.006, "weight_kept_percent": 99, "on_the_dopant_percent": 0.4}, "valence_edge": {"shift_eV": 0.007, "weight_kept_percent": 100, "on_the_dopant_percent": 0.7}, "gap_between_the_cell's_filled_and_empty_bands_at_the_k_points_run_eV": 1.063, "next_valleys": [{"band": "conduction", "at": "0.25 of the way from K to H", "from_the_edge_when_undoped_eV": 0.172, "change_eV": -0.016}, {"band": "valence", "at": "K", "from_the_edge_when_undoped_eV": 0.315, "change_eV": 0.013}], "conduction_band_at_the_level_that_one_electron_for_each_dopant_would_reach": {"slope_over_the_undoped_band's": 0.99, "with_only_the_seven_nearest_put_down_to_the_array": 0.99, "with_the_array's_own_slowing": 0.98, "weight_kept_percent": 100, "on_the_dopant_percent": 0.5, "on_the_replaced_atom_when_undoped_percent": 0.5}}, "agreement": "The methods agree on the number of free carriers. At the undoped lattice the gap changes by no more than 0.01 eV in HSE06, r²SCAN, TASK and LAK."}, "run_times": ["PBEsol relaxation of a doped cell in VASP, 6 runs (72 atoms): 848 to 1,709 s each on 8 vCPUs (AMD EPYC).", "r²SCAN+rVV10 relaxation of a doped cell in VASP, 2 runs (72 atoms): 923 to 2,363 s each on 32 vCPUs (AMD EPYC).", "r²SCAN+rVV10 stress of the doped cell in VASP (72 atoms): 2,295 s on 32 vCPUs (AMD EPYC).", "r²SCAN+rVV10 stress of the undoped cell in VASP (72 atoms): 1,333 s on 32 vCPUs (AMD EPYC).", "r²SCAN bands of the doped cell in VASP (72 atoms): 3,257 s on 32 vCPUs (AMD EPYC).", "r²SCAN bands of the undoped cell in VASP (72 atoms): 1,188 s on 32 vCPUs (AMD EPYC).", "TASK bands of the doped cell in VASP (72 atoms): 1,599 s on 32 vCPUs (AMD EPYC).", "TASK bands of the undoped cell in VASP (72 atoms): 948 s on 32 vCPUs (AMD EPYC).", "LAK bands of the doped cell in VASP (72 atoms): 1,617 s on 32 vCPUs (AMD EPYC).", "LAK bands of the undoped cell in VASP (72 atoms): 1,325 s on 32 vCPUs (AMD EPYC).", "HSE06 bands of the doped cell in VASP (72 atoms): 6,376 s on 32 vCPUs (Intel Xeon).", "HSE06 bands of the undoped cell in VASP (72 atoms): 5,529 s on 32 vCPUs (AMD EPYC)."]}